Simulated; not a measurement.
{"formula": "UPdAs2", "space_group": "P4/nmm", "property": "orbital make-up of the electronic states", "method": {"name": "r²SCAN, with Löwdin's projections of the states", "program": "our DFT code", "known_error": "In our tests on 61 crystals, our DFT code and VASP agreed within 0.05 eV on a centre and 1 point on a share nine times in ten, but another choice of orbitals often changes a share by 10 to 60% of itself, and typically moves a centre by 0.1 eV, or by 0.3 for an early metal's d and 0.7 for a metal's p."}, "notes": ["Our DFT code projects the states on free atoms' orbitals, made orthogonal by Löwdin's method, and our own script averages over energy, so counts and shares are approximate.", "A shell's centre is the mean energy of the middle 80% of its filled states, over all its element's atoms, and its marks are the means around their 10% and 90% points. Its count includes its share of the bonds, so a formally empty shell has one too.", "Energies are from the Fermi level, and states are counted down to −12 eV, or −17 for U 6d, As 4s and As 4p. A shell may have gaps between its marks, so its centre is a mean and needn't be a level. Weight in a distant band can pull a mark far out, and the centre too.", "In reality the 5f states of U are much changed by spin–orbit coupling and by correlation, which are left out, so their figures are only a rough guide.", "Densities of states are of both spins, and are converged to about 5%, except beside narrow peaks and in dips. Those at the Fermi level are averaged over about 0.1 eV, so beside a steep edge they take in its tail.", "The rest of the states lies in shells that aren't named, such as most elements' outer s, or in no orbital, as between the atoms. Most metals' empty p shells aren't projected on, so their neighbours' counts and shares take in part of that weight.", "The d shell of U is wide enough to take in part of the neighbours' states, so its weight in the filled states and at the Fermi level can be too high.", "The remaining notes are on the crystal's structure and ground state.", "A partly filled 5f shell has several states in r²SCAN, and a calculation can end in one that is up to 0.1 eV per atom above the lowest, with another gap and another ranking of the magnetic orders. In our tests, r²SCAN's volumes for metals with moments on uranium ran from 4% too small to 7% too large.", "DFT can miss strong correlation in the 5f bands of uranium, so the real states at the Fermi level may be quite different.", "r²SCAN can give a metal moments that are too large, or that the real one lacks, and can choose the wrong order."], "caution": "The crystal's structure or ground state is in some doubt; see the notes after the results.", "structure": {"origin_choice": 2, "cell": {"a": 4.002, "c": 9.667}, "sites": [["U", "2c", 0.25, 0.25, 0.2634], ["Pd", "2a", 0.75, 0.25, 0], ["As", "2b", 0.75, 0.25, 0.5], ["As", "2c", 0.25, 0.25, 0.819]], "relaxed_in": "r²SCAN", "starting_structure": "a calculated one from the Materials Project"}, "values": {"filled_shells": {"U 6d": {"electrons_per_atom": 2.8, "centre_eV": null, "lower_mark_eV": null, "upper_mark_eV": -0.8}, "U 5f": {"electrons_per_atom": 2.9, "centre_eV": -0.76, "lower_mark_eV": -2.7, "upper_mark_eV": -0.2}, "Pd 4d": {"electrons_per_atom": 9.2, "centre_eV": -3.13, "lower_mark_eV": -4.9, "upper_mark_eV": -1.2}, "As 4s": {"electrons_per_atom": 1.5, "centre_eV": -10.93, "lower_mark_eV": -12.3, "upper_mark_eV": -6.2}, "As 4p": {"electrons_per_atom": 3.3, "centre_eV": -3.2, "lower_mark_eV": -5.7, "upper_mark_eV": -0.8}}, "states_at_the_fermi_level_per_eV_per_atom": 0.43, "mean_states_per_eV_per_atom_in_ranges_from_the_fermi_level": {"−1.5 to 0 eV": 0.95, "−0.3 to 0 eV": 0.95, "0 to 0.3 eV": 0.58, "0 to 1.5 eV": 1.02}, "shares_at_the_fermi_level_percent": {"U 5f": 56, "As 4p": 17, "Pd 4d": 16, "U 6d": 8, "As 4s": 1, "the rest": 2}, "states_at_the_fermi_level_per_eV_per_atom_of_its_element": {"U 6d": 0.14, "U 5f": 0.95, "Pd 4d": 0.28, "As 4s": 0.009, "As 4p": 0.14}}, "ground_state": {"method": "r²SCAN", "program": "our DFT code", "energy_above_hull_meV_per_atom": 0, "magnetic_order": "ferromagnetic", "kind_of_order_is_decided_in_this_method": false}, "notes_on_the_results": {"notes": ["Part of U 6d lies far down, among the s bands, which pull its lower mark down to −10.9 eV, and can pull its centre too, which comes out at −3.74 eV, so neither is given as a value.", "Within 1.5 eV of the Fermi level the density of states, per eV and atom and averaged over about 0.1 eV, is highest (2.67) at the upper end of that range. Within 1.5 eV of the Fermi level it is lowest (0.43) at the Fermi level.", "The remaining notes are on the crystal's structure and ground state.", "The ground state's moments on uranium are the spins alone, without the orbital moments that spin–orbit coupling brings. The real moments on uranium, and their order, may be quite different, and in many such metals they vanish.", "The magnetic order is undecided, since an order that lay near or below parallel spins in rougher runs has no final run on this structure.", "A distortion to a lower symmetry strains the crystal by up to 1.1%, which is averaged out in the structure that is given.", "Spin–orbit coupling takes the ground state's density of states at the Fermi level from 0.43 to 0.52 per eV per atom."]}, "run_times": {"this_property": ["Our DFT code, r²SCAN single point with density of states (16 atoms, 180 k-points, 952-point k-mesh for the density of states, spin-polarised): 4.0 min on 16 vCPUs (AMD EPYC)."]}}